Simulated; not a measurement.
{"formula": "FeNi14Sb", "space_group": "P4/mmm", "property": "relaxed structure and formation energy", "method": {"name": "r²SCAN", "program": "dft", "known_error": "On magnetic metals in our tests, it missed measured formation enthalpies by 0.08 eV per atom and volumes by 2% on average. Its competing phases and elements may have used any of our builds. Put on one zero, their energies agreed within 0.13 meV per atom in nine of ten, but about one magnetic run in fifty ended in another state."}, "notes": ["A learned potential took the relaxation's first steps, and DFT finished it. No distortion of lower symmetry was looked for, except any that an order of spins or orbitals brings, so the crystal may be unstable against one.", "The values with spin–orbit coupling rest on a further run, with no atom moved and the spins started along c. All the others leave it out.", "The hull is built from a list of measured and predicted phases of these elements, in the same method. Most of those were relaxed by a learned potential and then loosely by DFT, which in a few left the potential's cell as it was.", "In our tests the cohesive energies of 22 transition metals missed by 0.4 eV per atom on average, and a compound carries its elements' errors in proportion.", "The states at the Fermi level are averaged over about 0.1 eV.", "A label such as Ni1 counts that element's sites, in the structure's order.", "Our list of phases has no other structure of this formula, so none was compared.", "r²SCAN puts the magnetic metals Cr, Fe and Co too low in energy beside many of their compounds, so one that has been made can seem unstable, most of all where that element is among its competing phases. In our tests, the formation energies of CoSb, Co₂P, Zr₂Co, HfCo₂, FeGe, FeSi and Cr₃Si lay about 0.1 to 0.2 eV per atom above measured ones, but those of Pt's alloys with Cr or Fe (CrPt₃, FePt, FePt₃ and Fe₃Pt) lay about as far below.", "r²SCAN can give a metal moments that are too large, or that the real one lacks, and can choose the wrong order."], "values": {"formation_energy_eV_per_atom": -0.015, "energy_above_hull_meV_per_atom": 51, "cohesive_energy_eV_per_atom": 4.54, "band_gap_eV": 0.0, "states_at_fermi_level_per_eV_per_atom": 1.21, "unenhanced_sommerfeld_coefficient_mJ_per_K2_per_mol_of_atoms": 2.85, "density_g_per_cm3": 9.31, "volume_Å3_per_atom": 11.14, "magnetic_order": "ferromagnetic", "kind_of_order_is_decided_in_this_method": true, "net_moment_μB_per_formula_unit": 11.83, "formation_energy_with_spin_orbit_eV_per_atom": -0.014, "band_gap_with_spin_orbit_eV": 0.0, "states_at_fermi_level_with_spin_orbit_per_eV_per_atom": 1.19, "dimensions_of_bonding": 3, "is_polar": false, "nearest_neighbours_Å": {"Ni–Ni": 2.43, "Fe–Ni": 2.52, "Ni–Sb": 2.52}, "neighbours": {"Fe": "12 Ni at 2.52 Å [cuboctahedron]", "Ni1 and Ni3": "12 Ni at 2.43 to 2.52 Å [cuboctahedron]", "Ni2": "12 Ni (8 at 2.49 and 4 at 2.52 Å) [cuboctahedron]", "Ni4": "2 Fe at 2.52 Å, 2 Sb at 2.52 Å and 8 Ni at 2.55 Å [cuboctahedron]", "Ni5": "10 Ni at 2.43 to 2.57 Å, 1 Fe at 2.52 Å and 1 Sb at 2.57 Å [cuboctahedron]", "Sb": "12 Ni (4 at 2.52 and 8 at 2.57 Å) [cuboctahedron]"}, "shortest_distances_of_other_pairs_Å": {"Fe–Sb": 3.56}, "lowest_mixture_of_other_formulas": [{"formula": "FeNi8", "space_group": "I4/mmm", "share_of_atoms": 0.562, "formation_energy_eV_per_atom": -0.06, "structure_is_from": "Alexandria"}, {"formula": "Ni", "share_of_atoms": 0.312}, {"formula": "NiSb", "space_group": "P6_3/mmc", "share_of_atoms": 0.125, "formation_energy_eV_per_atom": -0.255, "structure_is_from": "the Materials Project"}], "energy_above_that_mixture_meV_per_atom": 51}, "structure": {"cell": {"a": 5.032, "c": 7.039}, "sites": [["Fe", "1a", 0, 0, 0], ["Ni", "1b", 0, 0, 0.5], ["Ni", "1d", 0.5, 0.5, 0.5], ["Ni", "2e", 0, 0.5, 0.5], ["Ni", "2f", 0, 0.5, 0], ["Ni", "8r", 0.2447, 0.2447, 0.2589], ["Sb", "1c", 0.5, 0.5, 0]], "relaxed_in": "r²SCAN", "before_relaxation": {"source": "a calculated one from the Alexandria database", "space_group": "P4/mmm", "cell": {"a": 5.089, "c": 7.074}, "sites": [["Fe", "1a", 0, 0, 0], ["Ni", "1b", 0, 0, 0.5], ["Ni", "1d", 0.5, 0.5, 0.5], ["Ni", "2e", 0, 0.5, 0.5], ["Ni", "2f", 0, 0.5, 0], ["Ni", "8r", 0.2445, 0.2445, 0.2578], ["Sb", "1c", 0.5, 0.5, 0]]}}, "notes_on_the_results": {"notes": ["The formation energy is relative to ferromagnetic bcc Fe, ferromagnetic fcc Ni and rhombohedral Sb."]}, "run_times": {"relaxation_and_ground_state": ["The learned potential PET-OMat, first guess at the structure, which DFT may not use (16 atoms): 7 s on 4 vCPUs (AMD EPYC).", "r²SCAN single point, 4 runs (16 atoms): from 21 s (64 k-points, spin-polarised) to 32 s (256 k-points, spin-polarised, light settings) on 4 vCPUs (Intel Xeon), summing to 1.8 min.", "r²SCAN single point, 4 runs (spin-polarised): from 12 s (32 atoms, 128 k-points, light settings) to 4.6 min (32 atoms, 432 k-points) on 16 vCPUs, summing to 7.7 min.", "r²SCAN relaxation, 2 runs (spin-polarised, 5 steps): 11 s (16 atoms, 216 k-points) and 65 s (32 atoms, 108 k-points) on 16 vCPUs (AMD EPYC).", "r²SCAN single point, 4 runs (spin-polarised, light settings): from 40 s (32 atoms, 128 k-points) to 3.0 min (64 atoms, 64 k-points) on 16 vCPUs, summing to 7.1 min.", "r²SCAN single point with band energies (16 atoms, 1,210 k-points, bands at 138 k-points, spin-polarised): 75 s on 16 vCPUs (Intel Xeon).", "r²SCAN single point with density of states (16 atoms, 108 k-points, 864-point k-mesh for the density of states, spin-polarised): 9 s on 16 vCPUs (AMD EPYC).", "r²SCAN+SOC single point with density of states (16 atoms, 108 k-points, 864-point k-mesh for the density of states): 66 s on 16 vCPUs (Intel Xeon).", "Together these used 5.1 vCPU-hours."]}}